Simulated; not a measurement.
{"formula": "SeS2", "space_group": "P1", "property": "Bader charges", "method": {"name": "r²SCAN+rVV10, with Bader's analysis of the density", "program": "our DFT code", "known_error": "In our tests on over 100 crystals, our DFT code's and VASP's mean charges of an element differed by 0.01 e in the median, and by about 0.3 e at most, in perchlorates, where our DFT code's match a calculation with all the electrons."}, "notes": ["Sites are numbered by element in the order of the structure's list, and are given only where an element's atoms differ by 0.05 e or more.", "A Bader charge is not an oxidation state: in a salt it's usually smaller, and in an alloy it also counts how the atoms share the space.", "Our own script averages the atoms' charges, and gives any maximum of the density on a bond between two like atoms of a non-metal or metalloid to those atoms.", "The remaining notes are on the crystal's structure and ground state.", "The gap in r²SCAN+rVV10 is typically 20 to 30% too narrow, by our tests."], "structure": {"cell": {"a": 4.532, "b": 6.285, "c": 6.257, "alpha": 78.89, "beta": 88.56, "gamma": 69.65}, "sites": [["Se", "1a", 0, 0, 0], ["Se", "1a", 0.0176, 0.0066, 0.3744], ["S", "1a", 0.1636, 0.3077, 0.3815], ["S", "1a", 0.5703, 0.2996, 0.8747], ["S", "1a", 0.7155, 0.5695, 0.7451], ["S", "1a", 0.752, 0.5701, 0.4123]], "relaxed_in": "r²SCAN+rVV10", "starting_structure": "a calculated one from the Alexandria database"}, "values": {"mean_charges_e": {"Se": 0.11, "S": -0.06}, "charges_of_unlike_sites_e": {"S1": -0.11, "S2": -0.08, "S3": -0.02, "S4": -0.02}, "mean_basin_volumes_Å3": {"Se": 30.2, "S": 25.8}}, "ground_state": {"method": "r²SCAN+rVV10", "program": "our DFT code", "energy_above_hull_meV_per_atom": 45, "magnetic_order": "none"}, "run_times": {"this_property": ["Our DFT code, r²SCAN+rVV10 single point with Bader charges (6 atoms, 240 k-points): 7 s on 16 vCPUs (AMD EPYC)."]}}